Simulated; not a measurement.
{"formula": "Ge2Sb2Se5", "space_group": "P-3m1", "property": "phonon spectrum", "method": {"name": "harmonic phonons by finite displacements in r²SCAN+rVV10", "program": "Our DFT code for the forces and phonopy 4.13 for the interpolation, with our own scripts for the force constants and sums", "known_error": "In our tests of r²SCAN, 11 of 136 crystals with a measured structure had an imaginary mode, and in 7 crystals whose lowest mode was at 20i to 73i cm⁻¹, VASP's lay within 9 cm⁻¹ of it."}, "notes": ["The force constants are from frozen waves at 8 distinct wavevectors, on a superlattice that is at least 15 Å across.", "The LO–TO splitting is from Born charges and ε∞ found by perturbation theory in our DFT code with r²SCAN.", "The zone's boundary is listed only where a wave doubles the cell.", "The dispersion's lines are in the reciprocal axes of the conventional cell, and run from Γ up to the wave that doubles the primitive cell. A point with * is interpolated, which is least sure for the lowest branches, and can make a real mode imaginary. At ζ = 0 the longitudinal modes have their shift for that direction.", "A negative frequency is an imaginary one.", "The values leave out spin–orbit coupling."], "caution": "Some of these results are doubtful; see the notes after them.", "structure": {"cell": {"a": 3.997, "c": 16.174}, "sites": [["Ge", "2d", "1/3", "2/3", 0.0998], ["Sb", "2c", 0, 0, 0.3156], ["Se", "1a", 0, 0, 0], ["Se", "2d", "1/3", "2/3", 0.4114], ["Se", "2d", "1/3", "2/3", 0.8027]], "relaxed_in": "r²SCAN+rVV10", "starting_structure": "a calculated one, made by putting other elements into a structure from the Materials Project or the Crystallography Open Database and relaxing it with the learned potential PET-OMat"}, "values": {"has_imaginary_modes": true, "most_imaginary_frequency_cm-1": -60, "most_imaginary_at": "Γ", "highest_frequency_cm-1": 210, "optical_frequencies_at_gamma_cm-1": [-60, -60, 30, 30, 53, 56, 56, 79, 79, 88, 102, 102, 123, 123, 132, 138, 138, 139, 140, 140, 158, 189, 206, 210], "frequencies_at_zone_boundary_cm-1": {"A": [-50, -50, 17, 17, 22, 28, 28, 44, 57, 57, 78, 78, 92, 94, 94, 127, 127, 131, 138, 138, 139, 139, 157, 175, 189, 208, 209], "M": [-44, -30, 48, 60, 60, 70, 74, 79, 81, 81, 83, 88, 92, 96, 105, 111, 111, 125, 127, 130, 137, 138, 145, 152, 156, 186, 188], "L": [-44, -34, 49, 57, 61, 68, 79, 80, 80, 82, 83, 90, 92, 99, 101, 105, 110, 125, 128, 132, 136, 140, 144, 152, 158, 185, 189]}, "dispersion_cm-1": {"(ζ, 0, 0)": {"ζ = 0": [-60, 0, 0, 0, 30, 30, 53, 53, 56, 79, 79, 88, 102, 102, 117, 123, 132, 137, 138, 139, 140, 140, 158, 173, 189, 206, 210], "ζ = 1/4": [-5, 25, 42, 47, 47, 54, 56, 66, 71, 73, 77, 87, 93, 95, 104, 110, 115, 118, 129, 134, 135, 146, 158, 166, 177, 189, 190], "ζ = 1/2": [-44, -30, 48, 60, 60, 70, 74, 79, 81, 81, 83, 88, 92, 96, 105, 111, 111, 125, 127, 130, 137, 138, 145, 152, 156, 186, 188]}, "(ζ, ζ, 0)": {"ζ = 0": [-60, 0, 0, 0, 30, 30, 53, 53, 56, 79, 79, 88, 102, 102, 117, 123, 132, 137, 138, 139, 140, 140, 158, 173, 189, 206, 210], "ζ = 1/3*": [21, 21, 27, 55, 56, 64, 64, 89, 89, 90, 90, 96, 96, 103, 103, 114, 125, 125, 132, 143, 143, 147, 151, 151, 157, 164, 164], "ζ = 1/2": [-44, -30, 48, 60, 60, 70, 74, 79, 81, 81, 83, 88, 92, 96, 105, 111, 111, 125, 127, 130, 137, 138, 145, 152, 156, 186, 188]}, "(0, 0, ζ)": {"ζ = 0": [-60, -60, 0, 0, 0, 30, 30, 53, 56, 56, 79, 79, 89, 102, 102, 123, 123, 132, 138, 138, 140, 140, 157, 173, 189, 208, 210], "ζ = 1/4*": [-56, -56, 11, 11, 14, 29, 29, 49, 57, 57, 79, 79, 91, 98, 98, 125, 125, 131, 138, 138, 139, 139, 157, 174, 189, 208, 209], "ζ = 1/2": [-50, -50, 17, 17, 22, 28, 28, 44, 57, 57, 78, 78, 92, 94, 94, 127, 127, 131, 138, 138, 139, 139, 157, 175, 189, 208, 209]}}, "density_of_states": {"bin_width_cm-1": 20, "percent_of_modes": [1, 6, 11, 15, 17, 12, 15, 10, 6, 5, 0], "percent_imaginary": 2.2}, "mean_frequency_cm-1": null, "zero_point_energy_meV_per_atom": null, "vibrational_entropy_J_per_K_mol_atoms": null, "isochoric_heat_capacity_J_per_K_mol_atoms": null}, "ground_state": {"method": "r²SCAN+rVV10", "program": "our DFT code", "energy_above_hull_meV_per_atom": 41, "magnetic_order": "none"}, "notes_on_the_results": {"notes": ["There are imaginary modes at 7 of the 8 wavevectors that were calculated. The lowest calculated mode is 60i cm⁻¹ at Γ. It has 50% of its kinetic energy on Ge and 43% on Se, and moves the atoms mostly perpendicular to c. Ge moves furthest. So the crystal would distort at 0 K, unless zero-point motion prevents it. Heat can make such a structure stable, which harmonic phonons can't show.", "The optical frequencies at Γ are without the shift of the longitudinal modes, which takes none above the highest.", "The sums over the modes don't count as values, since they need every mode to be real. With every imaginary mode, which is 2.2% of all, taken as a real one of the same size, the sums over the zone give a mean frequency of 102 cm⁻¹, a zero-point energy of 19.0 meV per atom, and at 298 K an entropy of 46.0 and a heat capacity of 24.4 J/(K·mol of atoms).", "The remaining notes are on the crystal's structure and ground state.", "In r²SCAN+rVV10, a gap as narrow as this crystal's is often half the real one, or less."]}, "run_times": {"this_property": ["Our DFT code, r²SCAN+rVV10 single point (9 atoms, 288 k-points): 12 s on 4 vCPUs (AMD EPYC).", "Our DFT code, r²SCAN+rVV10 single point, 15 runs: from 18 s (9 atoms, 288 k-points) to 59 s (18 atoms, 144 k-points) on 16 vCPUs (AMD EPYC), summing to 7.9 min.", "Our DFT code, r²SCAN+rVV10 single point, 52 runs: from 28 s (18 atoms, 144 k-points) to 1.8 min (36 atoms, 72 k-points) on 16 vCPUs, summing to 59 min.", "Our DFT code, r²SCAN DFPT permittivity and Born charges with their ground state (9 atoms, 225 k-points, 3,528-point k-mesh for the density and further k-points of its own for the field's response): 84 s on 16 vCPUs (Intel Xeon 6975P-C).", "phonopy, phonon spectrum and thermal properties from given force constants (9 atoms): 3 s on 4 vCPUs (AMD EPYC).", "phonopy, phonon density of states from given force constants (9 atoms): 3 s on 4 vCPUs (AMD EPYC).", "phonopy, phonon dispersion from given force constants (9 atoms): 2 s on 4 vCPUs (AMD EPYC).", "Together these used 18 vCPU-hours."]}}